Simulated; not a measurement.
{"formula": "Ba2In3Ga4Ge", "space_group": "P-4m2", "property": "plasma frequency and Fermi velocity", "method": {"name": "r²SCAN", "program": "The DFT code and BoltzTraP2 26.3.1", "known_error": "In our tests on 28 metals, its plasma frequencies missed the measured ones by 13% in the median and were mostly too high, most of all in the magnets Fe and FeSn, at 1.7 and 2.6 times the measured."}, "notes": ["BoltzTraP2 interpolated the bands from 3570 irreducible k-points. The sums over the Fermi surface are at 300 K, without spin–orbit coupling. The plasma frequency is Drude's, unscreened. All electrons are taken to have one mean free path λ, which isn't calculated. Correlations that make electrons heavier are left out."], "values": {"plasma_frequency_eV": 4.88, "rms_fermi_velocity_1e5_m_per_s": 9.38, "resistivity_times_mean_free_path_1e-16_ohm_m2": 20.4, "lowest_plasma_frequency_eV": 2.0, "highest_plasma_frequency_eV": 5.81, "resistivity_times_mean_free_path_along_best_axis_1e-16_ohm_m2": 14.7, "resistivity_times_mean_free_path_along_worst_axis_1e-16_ohm_m2": 90.5}, "structure": {"cell": {"a": 4.816, "c": 11.041}, "sites": [["Ba", "2g", 0, 0.5, 0.2484], ["In", "1a", 0, 0, 0], ["In", "2g", 0, 0.5, 0.6291], ["Ga", "1c", 0.5, 0.5, 0.5], ["Ga", "1d", 0, 0, 0.5], ["Ga", "2g", 0, 0.5, 0.8761], ["Ge", "1b", 0.5, 0.5, 0]], "relaxed_in": "r²SCAN", "starting_structure": "a calculated one from the Alexandria database"}, "ground_state": {"method": "r²SCAN", "program": "dft", "energy_above_hull_meV_per_atom": 55, "magnetic_order": "none"}, "notes_on_the_results": {"notes": ["The plasma frequency is 5.81 eV in the ab plane and 2.00 along c, with a root mean square of 4.88. On their own k-mesh, these sums have 0.27 states per eV and atom at the Fermi level.", "The resistivity times λ is 14.7 × 10⁻¹⁶ Ω m² in the ab plane and 90.5 along c, with a harmonic mean of 20.4."]}, "run_times": {"this_property": ["r²SCAN single point with band energies (10 atoms, 192 k-points, bands at 40 k-points): 17 s on 4 vCPUs (AMD EPYC).", "r²SCAN single point with band energies, 11 runs (10 atoms, 192 k-points): from 15 s (bands at 216 k-points) to 88 s (bands at 1,785 k-points) on 16 vCPUs (AMD EPYC), summing to 7.1 min.", "BoltzTraP2, band interpolation and Boltzmann transport, 5 runs (10 atoms): from 5 s (5 bands, 40 irreducible k-points) to 15 s (6 bands, 1,350 irreducible k-points) on 4 vCPUs (AMD EPYC), summing to 42 s.", "BoltzTraP2, band interpolation and Boltzmann transport (10 atoms, 6 bands, 3,570 irreducible k-points): 63 s on 32 vCPUs (Intel Xeon).", "Together these used 2.5 vCPU-hours."]}}